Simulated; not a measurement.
{"formula": "ScPt9Ga2", "space_group": "P4/mmm", "property": "electric field gradients and quadrupole couplings", "method": {"name": "r²SCAN", "program": "dft", "known_error": "These runs use's own PAW data, which differ from the ground state's."}, "notes": ["The gradients are for atoms at rest. Vzz is the tensor's principal value of largest size. A coupling is the size of eQVzz/h, for the isotope's tabulated quadrupole moment Q (Stone, IAEA, INDC(NDS)-0833, 2021). A site's number counts its element's sites in the structure's order.", "Spin–orbit coupling is left out, which can move the gradients at and beside Pt. In our tests it moved some heavy elements' by next to nothing, and Bi's in Bi₂Se₃ by over half."], "caution": "Some of these results are doubtful; see the notes after them.", "values": {"sites": {"Sc": {"Vzz_1e21_V_per_m2": -0.05, "asymmetry": 0.0, "isotope": "45Sc", "quadrupole_coupling_size_MHz": 0.259, "highest_NQR_line_MHz": 0.055}, "Pt1": {"Vzz_1e21_V_per_m2": -13.5, "asymmetry": 0.0, "Vzz_axis": "along c"}, "Pt2": {"Vzz_1e21_V_per_m2": -14.3, "asymmetry": 0.05, "Vzz_axis": "at right angles to c"}, "Pt3": {"Vzz_1e21_V_per_m2": -10.9, "asymmetry": 0.0, "Vzz_axis": "along c"}, "Pt4": {"Vzz_1e21_V_per_m2": -9.69, "asymmetry": 0.03, "Vzz_axis": "at right angles to c"}, "Ga": {"Vzz_1e21_V_per_m2": -0.04}}}, "structure": {"cell": {"a": 3.937, "c": 11.773}, "sites": [["Sc", "1a", 0, 0, 0], ["Pt", "1c", 0.5, 0.5, 0], ["Pt", "2e", 0, 0.5, 0.5], ["Pt", "2h", 0.5, 0.5, 0.3355], ["Pt", "4i", 0, 0.5, 0.1706], ["Ga", "2g", 0, 0, 0.3372]], "relaxed_in": "r²SCAN", "starting_structure": "a calculated one from the Alexandria database"}, "ground_state": {"method": "r²SCAN", "program": "dft", "energy_above_hull_meV_per_atom": 7, "magnetic_order": "none"}, "notes_on_the_results": {"notes": ["By Löwdin's projections in the DFT code, Pt1's d orbitals hold 8.98 electrons, and dxy + dx²−y² − (dxz + dyz)/2 − dz² is +0.07, with z along the axis of Vzz; Pt2's d orbitals hold 8.96 electrons, and dxy + dx²−y² − (dxz + dyz)/2 − dz² is +0.05, with z along the axis of Vzz; Pt3's d orbitals hold 8.96 electrons, and dxy + dx²−y² − (dxz + dyz)/2 − dz² is +0.06, with z along the axis of Vzz. These counts move charge from anions to cations, so they compare only between sites with like neighbours, and to about 0.03 electron. A positive imbalance makes Vzz more positive, but uneven p orbitals, which aren't counted, often outweigh it.", "The gradient at Pt1, Pt2, Pt3 and Pt4 is what is left of large parts that cancel.", "At Sc and Ga, a coarser mesh of k-points may change the gradient by up to a quarter, or by 0.04 × 10²¹ V/m² where it is small.", "We haven't compared a gradient at Pt1, Pt2, Pt3 and Pt4 with measurement, so the known error doesn't cover it.", "At Ga the asymmetry comes out as 0.00, and 69Ga's coupling and highest NQR line as 0.16 and 0.08 MHz. Only Vzz is given as a value, and it shows only that the gradient is near zero, since in a metal so small a one may be mostly the k-mesh's noise."]}, "run_times": {"this_property": ["r²SCAN single point with electric field gradients (12 atoms, 1,014 k-points): 90 s on 4 vCPUs (Intel Xeon).", "r²SCAN single point with electric field gradients on a coarser k-mesh as a check (12 atoms, 486 k-points): 27 s on 4 vCPUs (Intel Xeon).", "r²SCAN single point (12 atoms, 486 k-points): 66 s on 4 vCPUs (Intel Xeon).", "Together these used 12 vCPU-minutes."]}}